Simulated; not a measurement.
{"formula": "K2UOs3O12", "space_group": "C2", "property": "Bader charges", "method": {"name": "r²SCAN, with Bader's analysis of the density", "program": "our DFT code", "known_error": "In our tests on over 100 crystals, our DFT code's and VASP's mean charges of an element differed by 0.01 e in the median, and by about 0.3 e at most, in perchlorates, where our DFT code's match a calculation with all the electrons."}, "notes": ["Sites are numbered by element in the order of the structure's list, and are given only where an element's atoms differ by 0.05 e or more.", "A Bader charge is not an oxidation state: in a salt it's usually smaller, and in an alloy it also counts how the atoms share the space.", "Our own script averages the atoms' charges, and gives any maximum of the density on a bond between two like atoms of a non-metal or metalloid to those atoms.", "Electrons between the atoms, as in an electride, count as an atom's unless the density has a maximum there.", "The values leave out spin–orbit coupling.", "The remaining notes are on the crystal's structure and ground state.", "Without a U, r²SCAN can turn an insulating oxide or halide with moments into a metal.", "The magnetic orders were compared without spin–orbit coupling, which is strong on Os, and can change which is lowest.", "r²SCAN can give a metal moments that are too large, or that the real one lacks, and can choose the wrong order."], "values": {"mean_charges_e": {"K": 0.92, "U": 2.98, "Os": 2.5, "O": -1.03}, "charges_of_unlike_sites_e": {"O1": -1.08, "O2": -1.01, "O3": -0.94, "O4": -1.08, "O5": -1.06, "O6": -0.98}, "mean_basin_volumes_Å3": {"K": 23.5, "U": 14.4, "Os": 10.4, "O": 14.9}}, "structure": {"cell": {"a": 12.41, "b": 7.213, "c": 7.464, "beta": 123.92}, "sites": [["K", "4c", 0.1233, 0, 0.8576], ["U", "2a", 0, 0.4286, 0], ["Os", "2b", 0, 0.4225, 0.5], ["Os", "4c", 0.2497, 0.1736, 0.4998], ["O", "4c", 0.0766, 0.4159, 0.8106], ["O", "4c", 0.114, 0.2223, 0.5407], ["O", "4c", 0.1177, 0.6026, 0.5333], ["O", "4c", 0.1292, 0.2176, 0.1897], ["O", "4c", 0.1347, 0.6298, 0.1886], ["O", "4c", 0.195, 0.9216, 0.4616]], "relaxed_in": "r²SCAN", "starting_structure": "a calculated one from the Alexandria database"}, "ground_state": {"method": "r²SCAN", "program": "our DFT code", "energy_above_hull_meV_per_atom": 23, "magnetic_order": "antiferromagnetic"}, "notes_on_the_results": {"notes": ["The basins leave out 2% of the cell, where the density is under 0.001 electrons per bohr³.", "The remaining notes are on the crystal's structure and ground state.", "The crystal's relaxation began in space group R-3m with 18 atoms in the primitive cell, and didn't keep that symmetry."]}, "run_times": {"this_property": ["Our DFT code, r²SCAN single point with Bader charges (36 atoms, 168 k-points, spin-polarised): 2.8 min on 16 vCPUs (AMD EPYC)."]}}